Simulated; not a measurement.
{"formula": "Li3Pu3TaS8", "space_group": "R-3m", "property": "orbital make-up of the electronic states", "method": {"name": "r²SCAN, with Löwdin's projections of the states", "program": "our DFT code", "known_error": "In our tests on 61 crystals, our DFT code and VASP agreed within 0.05 eV on a centre and 1 point on a share nine times in ten, but another choice of orbitals often changes a share by 10 to 60% of itself, and typically moves a centre by 0.1 eV, or by 0.3 for an early metal's d and 0.7 for a metal's p."}, "notes": ["Our DFT code projects the states on free atoms' orbitals, made orthogonal by Löwdin's method, and our own script averages over energy, so counts and shares are approximate.", "A shell's centre is the mean energy of the middle 80% of its filled states, over all its element's atoms, and its marks are the means around their 10% and 90% points. Its count includes its share of the bonds, so a formally empty shell has one too.", "Energies are from the Fermi level, and states are counted down to −12 eV, or −17 for Pu 6d, Ta 5d and S 3p. A shell may have gaps between its marks, so its centre is a mean and needn't be a level. Weight in a distant band can pull a mark far out, and the centre too.", "In reality the 5f states of Pu are much changed by spin–orbit coupling and by correlation, which are left out, so their figures are only a rough guide.", "Densities of states are of both spins, and are converged to about 5%, except beside narrow peaks and in dips. Those at the Fermi level are averaged over about 0.1 eV, so beside a steep edge they take in its tail.", "The rest of the states lies in shells that aren't named, such as most elements' outer s, or in no orbital, as between the atoms. Most metals' empty p shells aren't projected on, so their neighbours' counts and shares take in part of that weight.", "The d shell of Pu is wide enough to take in part of the neighbours' states, so its weight in the filled states and at the Fermi level can be too high.", "These states are calculated without spin–orbit coupling, which would split Ta 5d.", "The remaining notes are on the crystal's structure and ground state.", "A partly filled 5f shell has several states in r²SCAN, and a calculation can end in one that is up to 0.1 eV per atom above the lowest, with another gap and another ranking of the magnetic orders.", "r²SCAN puts the filled 5f levels of plutonium too high and the empty ones too low, which can close a gap, and then makes its magnetic order unreliable.", "r²SCAN can give a metal moments that are too large, or that the real one lacks, and can choose the wrong order."], "caution": "The crystal's structure or ground state is in some doubt; see the notes after the results.", "structure": {"cell": {"a": 7.865, "c": 18.339}, "sites": [["Li", "9d", 0.5, 0, 0.5], ["Pu", "9e", 0.5, 0, 0], ["Ta", "3a", 0, 0, 0], ["S", "6c", 0, 0, 0.2467], ["S", "18h", 0.1495, 0.8505, 0.0787]], "relaxed_in": "r²SCAN", "starting_structure": "a calculated one from the Alexandria database"}, "values": {"filled_shells": {"Pu 6d": {"electrons_per_atom": 2.0, "centre_eV": null, "lower_mark_eV": null, "upper_mark_eV": -2.7}, "Pu 5f": {"electrons_per_atom": 5.4, "centre_eV": -1.2, "lower_mark_eV": -2.7, "upper_mark_eV": -0.7}, "Ta 5d": {"electrons_per_atom": 3.5, "centre_eV": null, "lower_mark_eV": null, "upper_mark_eV": -0.9}, "S 3p": {"electrons_per_atom": 4.6, "centre_eV": -3.89, "lower_mark_eV": -5.4, "upper_mark_eV": -2.6}}, "states_at_the_fermi_level_per_eV_per_atom": 0.48, "mean_states_per_eV_per_atom_in_ranges_from_the_fermi_level": {"−1.5 to 0 eV": 0.61, "−0.3 to 0 eV": 0.21, "0 to 0.3 eV": 0.71, "0 to 1.5 eV": 0.53}, "shares_at_the_fermi_level_percent": {"Pu 5f": 65, "Ta 5d": 16, "Pu 6d": 9, "S 3p": 7, "the rest": 4}, "states_at_the_fermi_level_per_eV_per_atom_of_its_element": {"Pu 6d": 0.21, "Pu 5f": 1.54, "Ta 5d": 1.16, "S 3p": 0.058}}, "ground_state": {"method": "r²SCAN", "program": "our DFT code", "energy_above_hull_meV_per_atom": 62, "magnetic_order": "ferromagnetic", "kind_of_order_is_decided_in_this_method": false}, "notes_on_the_results": {"notes": ["Part of Pu 6d lies far down, among the s bands, which pull its lower mark down to −13.7 eV, and can pull its centre too, which comes out at −5.96 eV, so neither is given as a value.", "Part of Ta 5d lies far down, among the s bands, which pull its lower mark down to −10.2 eV, and can pull its centre too, which comes out at −4.62 eV, so neither is given as a value.", "Within 1.5 eV of the Fermi level the density of states, per eV and atom and averaged over about 0.1 eV, is highest (1.24) at −0.75 eV. It stays above half of that from −1.13 to −0.63 eV. Within 1.5 eV of the Fermi level it is lowest (0.026) at −0.40 eV.", "The remaining notes are on the crystal's structure and ground state.", "The ground state's moments on plutonium are the spins alone, without the orbital moments that spin–orbit coupling brings. The real moments on plutonium, and their order, may be quite different, or they may vanish.", "The magnetic order is undecided, since the lowest states are too close to rank with confidence.", "The Ta ions lie on a symmetry axis and, by a rough count from the net moment, may have their d level partly filled. Uniform strains that split it led to no clearly lower state, but no run started from a Jahn–Teller distortion that alternates from ion to ion. So r²SCAN could have missed a gap that needs such a distortion, or an order of the orbitals or charges.", "Spin–orbit coupling takes the ground state's density of states at the Fermi level from 0.48 to 0.35 per eV per atom."]}, "run_times": {"this_property": ["Our DFT code, r²SCAN single point with density of states (15 atoms, 6×6×6 k-mesh, 11×11×11 k-mesh for the density of states, spin-polarised): 1.9 min on 16 vCPUs (Intel Xeon)."]}}